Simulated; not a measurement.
{"formula": "Ni2Pt3O8", "space_group": "C2/m", "property": "effective masses", "method": {"name": "r²SCAN+U without spin–orbit coupling or phonons, as the bare bands' conductivity masses, averaged over each edge's carriers at 300 K", "program": "The DFT code and BoltzTraP2 26.3.1", "known_error": "We have no test on magnets, whose masses depend strongly on the functional and the U."}, "notes": ["A carrier's mass is the harmonic mean over directions.", "The distance to the next band is the least at one k-point, among the states within 0.1 eV of the edge.", "Spin–orbit coupling on its heavy atoms can change the masses markedly.", "The moments are held in their order, which a real crystal may have lost at 300 K. Another order, even of nearly the same energy, can halve or double a heavy mass.", "These masses can depend strongly on the U, and with the same U two codes differed by a quarter in one of our tests. Real carriers in such a crystal may hop as small polarons, which are left out.", "Coordinates of k are in the reciprocal axes of the conventional cell.", "The remaining notes are on the crystal's structure and ground state.", "In our tests on oxides of divalent Mn or Ni, the gap in r²SCAN with a U was mostly too narrow, by up to 1.8 eV.", "r²SCAN+U can choose the wrong magnetic order, or give one to a crystal that really has none."], "caution": "Some of these results are doubtful; see the notes after them.", "values": {"electron_mass_mₑ": 1.5, "electron_masses_by_direction_mₑ": {"at 27° from [101]": 0.75, "at 4° from [10−1]": 2.6, "along b": 3.2}, "electron_density_of_states_mass_mₑ": 3.7, "effective_density_of_conduction_states_at_300_K_per_cm3": 1.8e+20, "conduction_bottom_at": "near k = (1, 0.33, −0.5)", "distance_to_the_next_conduction_band_of_its_spin_eV": 0.46, "hole_mass_mₑ": 1.8, "hole_masses_by_direction_mₑ": {"at 3° from the normal to the ab plane": 1.1, "at 3° from a": 2.5, "along b": 2.6}, "hole_density_of_states_mass_mₑ": 2.0, "effective_density_of_valence_states_at_300_K_per_cm3": 7e+19, "valence_top_at": "zone-boundary point k = (1, 0, 0)", "distance_to_the_next_valence_band_of_its_spin_eV": 0.25}, "structure": {"cell": {"a": 9.309, "b": 6.033, "c": 5.273, "beta": 97.77}, "sites": [["Ni", "4i", 0.2978, 0, 0.9421], ["Pt", "2a", 0, 0, 0], ["Pt", "4h", 0, 0.2523, 0.5], ["O", "4i", 0.1078, 0, 0.355], ["O", "4i", 0.3894, 0, 0.6299], ["O", "8j", 0.1238, 0.2312, 0.8494]], "relaxed_in": "r²SCAN+U (U = 2.4 eV on Ni)", "starting_structure": "a calculated one from the Alexandria database"}, "ground_state": {"method": "r²SCAN+U", "program": "dft", "energy_above_hull_meV_per_atom": 52, "magnetic_order": "antiferromagnetic"}, "notes_on_the_results": {"notes": ["The gap of these bands, 1.52 eV, is well under HSE06's, 2.78, but HSE06 can overstate the gaps of such compounds, so either may be the nearer."]}, "run_times": {"this_property": ["r²SCAN+U single point with band energies, 6 runs (13 atoms, 288 k-points, spin-polarised): from 22 s (bands at 1 k-point) to 54 s (bands at 320 k-points) on 16 vCPUs (AMD EPYC), summing to 3.9 min.", "BoltzTraP2, band interpolation and Boltzmann transport (13 atoms, 8 bands, 627 irreducible k-points): 13 s on 4 vCPUs (AMD EPYC).", "Together these used 64 vCPU-minutes."]}}